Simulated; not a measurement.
{"formula": "EuHf(BO3)2", "space_group": "R-3", "property": "band gap", "method": {"name": "HSE06, without phonons or spin–orbit coupling, but for the values that name the coupling", "program": "our DFT code", "known_error": "In our tests on three rock-salt chalcogenides of divalent europium, HSE06's gap was 1 to 1.5 eV narrower than the measured one, and we have no test on its other compounds."}, "notes": ["The least direct gap is taken within one spin.", "With divalent europium this gap depends on the code: VASP's is usually about 0.3 eV narrower than our DFT code's.", "That is with the moments along c, and is only an estimate, since a magnet's band edges may be other states in the two methods.", "Coordinates of k are in the reciprocal axes of the conventional cell.", "The remaining notes are on the crystal's structure and ground state.", "r²SCAN can make the volume of a compound of divalent Eu 5% too small.", "r²SCAN puts europium's filled 4f states too high, so the real gap may be much wider than r²SCAN's.", "r²SCAN can choose the wrong magnetic order, or give one to a crystal that really has none."], "caution": "The crystal's structure or ground state is in some doubt; see the notes after the results.", "structure": {"cell": {"a": 5.032, "c": 16.551}, "sites": [["Eu", "3a", 0, 0, 0], ["Hf", "3b", 0, 0, 0.5], ["B", "6c", 0, 0, 0.2398], ["O", "18f", 0.0363, 0.4263, 0.9077]], "relaxed_in": "r²SCAN", "starting_structure": "a calculated one from the Open Quantum Materials Database"}, "values": {"band_gap_eV": 3.34, "gap_type": "indirect", "valence_top_at": "zone-boundary point k = (0, 0.5, 1)", "conduction_bottom_at": "Γ", "least_direct_gap_eV": 3.37, "least_direct_gap_at": "Γ", "band_gap_with_spin_orbit_eV": 3.07}, "ground_state": {"method": "r²SCAN", "program": "our DFT code", "energy_above_hull_meV_per_atom": 0, "band_gap_eV": 1.2, "band_gap_with_spin_orbit_eV": 0.93, "magnetic_order": "ferromagnetic", "kind_of_order_is_decided_in_this_method": false}, "notes_on_the_results": {"notes": ["Both edges belong to the majority spin.", "The gap with spin–orbit coupling is HSE06's, less the 0.27 eV that the coupling takes from the gap in r²SCAN on this structure.", "The remaining notes are on the crystal's structure and ground state.", "The magnetic order is undecided, since the lowest states are too close to rank with confidence.", "The gap depends on the order: in r²SCAN and on the same k-points, another state, with opposed spins and no net moment, has a gap that is 0.06 eV wider."]}, "run_times": {"this_property": ["Our DFT code, HSE06 single point with band energies (10 atoms, 4×4×4 k-mesh, bands at 1 k-point, spin-polarised): 27 s on 16 vCPUs (Intel Xeon)."]}}